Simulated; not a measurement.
{"material": "amorphous SiO₂/largely crystalline HfO₂ with an oxide layer of 75% Zr and 25% Ge", "family": "dipole layers between amorphous silica and largely crystalline hafnia", "design": {"dopant": "Zr", "codopant": "Ge", "share": 25}, "added_cations_1e14_per_cm2": {"Ge": 1.81, "Zr": 5.44}, "method": "Learned potentials made this structure. NEP89 quenched the two films, and PET-MAD relaxed them, and then, with every mass set to 25 u, melted the middle of the stack at 5000 K, held it at 3200 K for 4.5 ps, cooled it to 1400 K in 9 ps and then to 100 K, and relaxed it. r²SCAN at 500 eV (PAW, Γ point, dipole correction) then relaxed it for up to 12 steps, towards 0.12 eV/Å. Atoms tagged 0 stayed where the potentials put them, and those tagged 2 moved as one body. The undoped stacks' and crystalline oxides' values were calculated beforehand in the DFT code, with the same PAW files. A threshold shift is the vacuum step of a blank, which is the same stack with a layer of HfO₂, less this stack's.", "check_against_measurements": "This method missed its check: for six elements, differences between mean shifts were 0.32 V off, where 0.25 was allowed and predicting no change gives 0.44. That supports a large change's direction, and not its size. The other quantities are unchecked. No measured shift was compared for Ge. No measured shift was compared for Zr.", "limits": "There is no silicon channel, gate metal or fixed charge, and the layer was put at the interface by hand. The potentials have no explicit long-range electrostatics. PET-MAD's energies favour large dipoles more than r²SCAN's do, so it probably exaggerates differences between layers. The slab's free faces can set its gap. The melt's height is fixed by an assumed volume for each oxide, which the added thickness mostly repeats.", "note": "This is one small glass. Its step scatters from glass to glass by 0.6 to 1.2 V, depending on the layer, so only the mean of many is a prediction. A state's shares are as the DFT code divides it among the atoms, and another division would give other shares.", "zero_of_the_shifts": "The blank only adds HfO₂ to HfO₂, which should shift nothing, yet its vacuum step lies 0.26 ± 0.05 V from that of the stack with no layer, for an unknown cause. So the zero of these shifts is unsure by about that much, and those from the blank were mostly more negative than the measured ones. This layer's mean shift is negative from the blank and positive from the stack with no layer, so the calculation doesn't show which way it moves a threshold.", "threshold_shift_of_all_cells_V": {"mean": -0.097, "standard_error": 0.07, "cells": 127, "mean_from_the_stack_with_no_layer": 0.168}, "r2SCAN": {"vacuum_step_hafnia_less_silica_eV": 0.127, "slab_gap_eV": 3.773, "highest_filled_state_shares": {"O": 0.95, "Si": 0.0, "Hf": 0.04, "Ge": 0.0, "Zr": 0.01}, "lowest_empty_state_shares": {"O": 0.66, "Si": 0.32, "Hf": 0.0, "Ge": 0.01, "Zr": 0.01}, "threshold_shift_V": -1.711, "largest_force_left_eV_per_angstrom": 0.109, "dopants": {"Ge": {"effective_coordination_number": 3.97, "oxygen_bond_angstrom": 1.742, "share_of_its_oxygens_on_Si": 0.75, "share_of_its_oxygens_on_Hf": 0.12}, "Zr": {"effective_coordination_number": 5.27, "oxygen_bond_angstrom": 2.065, "share_of_its_oxygens_on_Si": 0.23, "share_of_its_oxygens_on_Hf": 0.73}}, "Si_O_Si_bridges": 41, "oxygens_on_one_Si": 13, "O_O_bonds": 0}, "structure_from_the_learned_potentials": {"cell_angstrom": [10.5, 10.5, 29.0], "elements": "O O Si O O O O Si O O O Si O O O Si O Si Si O O O O O O O Si O Si Si O O O Si O O Si O Si O Si O O O O Si O O Si O Si O O O O Si O O Si O O Si Si O O Si Si O Si Si O O O Hf O Hf O Hf Hf Hf Hf Hf O O O O O Hf O O O O O O O Hf O Hf O Hf O Hf O O Hf O Hf O Hf O O O Hf O O O O Hf O O O O O Hf O Hf Hf O O O Hf O Hf O O O O Hf O Hf O O O O O O O Ge O Ge O Zr O O Zr O O O O O O O O Zr Zr O Zr Zr", "tags": "011101100111100111110100110110010101000001100110000011000111101100001101111222121222221211121211222122211122121111222122121211211211111122222121111111111111111111111111", "positions_angstrom": [[8.967, 6.445, 8.218], [1.786, 0.193, 14.383], [0.519, 1.99, 10.841], [4.876, 6.832, 9.741], [9.405, 0.626, 8.104], [9.242, 4.396, 14.547], [8.802, 4.748, 10.123], [9.169, 3.607, 6.349], [5.308, 5.463, 5.391], [3.717, 0.158, 12.286], [5.42, 8.974, 14.966], [4.448, 6.638, 11.297], [5.75, 4.059, 14.223], [7.286, 8.563, 7.982], [1.901, 3.538, 7.631], [0.655, 1.2, 13.878], [8.459, 10.392, 10.513], [2.008, 4.252, 9.059], [9.709, 10.319, 9.458], [3.263, 9.51, 9.927], [4.008, 9.13, 7.471], [3.601, 4.671, 9.196], [6.119, 5.39, 7.823], [0.86, 5.498, 8.892], [5.05, 2.068, 11.393], [7.484, 9.143, 12.708], [3.455, 10.267, 8.467], [9.463, 2.418, 10.822], [4.244, 9.589, 11.229], [6.698, 5.622, 6.272], [3.082, 10.198, 5.309], [0.529, 0.536, 10.065], [2.336, 0.606, 7.643], [0.32, 4.107, 14.423], [7.866, 4.524, 5.924], [9.689, 0.64, 14.284], [9.377, 0.523, 6.478], [7.292, 7.122, 5.916], [1.704, 3.716, 6.029], [3.676, 7.601, 5.176], [1.979, 0.696, 6.048], [4.589, 8.165, 11.876], [5.43, 5.572, 11.926], [3.804, 6.419, 7.355], [4.608, 0.813, 8.989], [4.161, 3.877, 14.486], [5.908, 10.158, 10.745], [8.884, 2.026, 6.025], [8.414, 7.812, 8.893], [9.402, 3.874, 7.935], [4.685, 5.792, 8.546], [0.396, 0.261, 5.9], [1.483, 3.149, 10.164], [0.93, 1.643, 12.342], [2.661, 4.949, 5.466], [9.754, 5.168, 8.839], [0.123, 4.007, 5.667], [0.864, 4.958, 15.698], [7.436, 9.317, 11.15], [7.016, 2.316, 9.824], [7.66, 7.895, 10.358], [7.172, 8.71, 6.348], [8.149, 3.331, 10.677], [0.263, 9.963, 16.714], [8.358, 9.813, 5.979], [4.127, 9.036, 5.854], [3.829, 6.07, 5.773], [2.122, 2.226, 5.472], [4.467, 1.526, 12.841], [5.707, 1.36, 10.115], [5.762, 9.239, 5.682], [9.775, 8.736, 9.063], [7.59, 9.699, 15.946], [1.946, 6.689, 15.983], [7.36, 6.337, 13.704], [3.876, 9.36, 22.29], [0.375, 5.479, 23.77], [2.123, 1.523, 23.393], [3.949, 8.111, 18.446], [7.372, 4.116, 22.3], [5.507, 5.404, 19.656], [2.125, 6.776, 23.398], [9.114, 5.526, 21.818], [7.376, 7.924, 23.824], [9.112, 0.275, 21.806], [0.374, 7.921, 23.82], [3.963, 9.535, 20.11], [0.374, 4.113, 22.295], [7.328, 1.737, 19.67], [1.854, 1.436, 17.849], [5.396, 3.903, 18.325], [5.627, 8.245, 22.009], [3.105, 8.396, 16.289], [2.123, 5.525, 21.814], [7.285, 9.65, 20.138], [0.059, 8.488, 18.362], [7.372, 2.671, 23.822], [7.374, 9.362, 22.29], [9.121, 2.999, 22.006], [9.358, 5.664, 19.718], [9.123, 8.246, 22.006], [0.373, 9.361, 22.291], [7.368, 0.229, 23.764], [0.427, 4.309, 20.196], [7.284, 8.365, 17.818], [0.212, 9.61, 20.125], [9.12, 1.525, 23.392], [5.622, 2.999, 22.008], [2.101, 0.359, 19.691], [5.625, 5.528, 21.816], [3.804, 1.503, 19.608], [2.258, 3.929, 18.306], [7.172, 2.896, 17.823], [2.837, 6.428, 17.806], [3.876, 0.226, 23.763], [2.126, 2.996, 22.003], [0.374, 2.669, 23.815], [8.983, 0.572, 19.738], [5.621, 0.276, 21.804], [3.874, 7.92, 23.82], [7.463, 4.737, 20.013], [2.124, 8.246, 22.006], [3.869, 6.835, 19.999], [5.626, 6.775, 23.402], [2.104, 9.247, 18.414], [3.779, 2.569, 17.747], [5.622, 1.522, 23.393], [5.534, 9.517, 17.943], [3.859, 4.348, 20.279], [0.366, 0.228, 23.763], [5.61, 0.392, 19.612], [0.757, 2.586, 14.751], [2.281, 5.55, 19.627], [8.832, 9.797, 18.145], [0.617, 6.847, 19.57], [0.348, 1.606, 19.969], [7.371, 5.479, 23.78], [9.123, 6.776, 23.402], [3.871, 2.668, 23.822], [3.874, 4.112, 22.297], [2.121, 0.273, 21.81], [7.544, 4.545, 16.805], [3.874, 5.478, 23.772], [1.614, 7.223, 14.012], [5.648, 1.502, 17.795], [3.833, 0.858, 16.363], [9.786, 4.664, 18.006], [2.16, 5.893, 13.082], [0.202, 7.227, 16.734], [6.645, 4.934, 13.029], [3.383, 5.319, 14.266], [9.064, 5.547, 16.222], [7.85, 7.262, 16.197], [7.375, 1.759, 16.099], [2.222, 10.186, 16.25], [9.262, 1.92, 17.865], [3.904, 3.48, 15.989], [2.898, 6.176, 11.52], [3.583, 2.765, 13.409], [8.737, 7.328, 18.796], [7.477, 3.722, 12.08], [5.845, 7.014, 18.398], [5.527, 1.105, 13.954], [0.492, 2.989, 18.514], [9.079, 0.551, 16.2], [0.954, 4.62, 12.99], [7.066, 8.205, 14.465], [5.746, 0.401, 15.827]]}, "structure_after_r2SCAN": {"cell_angstrom": [10.5, 10.5, 29.0], "elements": "O O Si O O O O Si O O O Si O O O Si O Si Si O O O O O O O Si O Si Si O O O Si O O Si O Si O Si O O O O Si O O Si O Si O O O O Si O O Si O O Si Si O O Si Si O Si Si O O O Hf O Hf O Hf Hf Hf Hf Hf O O O O O Hf O O O O O O O Hf O Hf O Hf O Hf O O Hf O Hf O Hf O O O Hf O O O O Hf O O O O O Hf O Hf Hf O O O Hf O Hf O O O O Hf O Hf O O O O O O O Ge O Ge O Zr O O Zr O O O O O O O O Zr Zr O Zr Zr", "tags": "011101100111100111110100110110010101000001100110000011000111101100001101111222121222221211121211222122211122121111222122121211211211111122222121111111111111111111111111", "positions_angstrom": [[8.967, 6.445, 8.218], [1.861, 0.246, 14.375], [0.531, 1.976, 10.819], [4.875, 6.852, 9.715], [9.405, 0.626, 8.104], [9.261, 4.496, 14.472], [8.806, 4.733, 10.112], [9.169, 3.607, 6.349], [5.308, 5.463, 5.391], [3.737, 0.137, 12.265], [5.465, 8.928, 14.939], [4.443, 6.627, 11.267], [5.749, 4.034, 14.179], [7.286, 8.563, 7.982], [1.901, 3.538, 7.631], [0.672, 1.173, 13.845], [8.475, 10.386, 10.499], [2.009, 4.254, 9.06], [9.723, 10.311, 9.45], [3.274, 9.492, 9.916], [4.008, 9.13, 7.471], [3.603, 4.67, 9.185], [6.119, 5.39, 7.823], [0.86, 5.498, 8.892], [5.073, 2.048, 11.394], [7.502, 9.179, 12.697], [3.455, 10.267, 8.467], [9.474, 2.399, 10.785], [4.263, 9.566, 11.216], [6.698, 5.622, 6.272], [3.082, 10.198, 5.309], [0.552, 0.525, 10.034], [2.336, 0.606, 7.643], [0.321, 4.117, 14.358], [7.866, 4.524, 5.924], [9.738, 0.533, 14.236], [9.377, 0.523, 6.478], [7.292, 7.122, 5.916], [1.704, 3.716, 6.029], [3.676, 7.601, 5.176], [1.979, 0.696, 6.048], [4.63, 8.144, 11.86], [5.373, 5.477, 11.832], [3.804, 6.419, 7.355], [4.608, 0.813, 8.989], [4.162, 3.854, 14.452], [5.922, 10.145, 10.723], [8.884, 2.026, 6.025], [8.414, 7.812, 8.893], [9.402, 3.874, 7.935], [4.685, 5.792, 8.546], [0.396, 0.261, 5.9], [1.492, 3.138, 10.146], [0.952, 1.618, 12.309], [2.661, 4.949, 5.466], [9.754, 5.168, 8.839], [0.123, 4.007, 5.667], [0.926, 4.922, 15.63], [7.45, 9.32, 11.144], [7.024, 2.294, 9.793], [7.667, 7.895, 10.355], [7.172, 8.71, 6.348], [8.156, 3.304, 10.65], [0.329, 9.883, 16.647], [8.358, 9.813, 5.979], [4.127, 9.036, 5.854], [3.829, 6.07, 5.773], [2.122, 2.226, 5.472], [4.484, 1.498, 12.841], [5.716, 1.346, 10.114], [5.762, 9.239, 5.682], [9.78, 8.731, 9.039], [7.652, 9.641, 15.908], [2.025, 6.644, 15.944], [7.287, 6.351, 13.544], [3.951, 9.288, 22.236], [0.45, 5.407, 23.715], [2.198, 1.451, 23.339], [4.021, 8.051, 18.408], [7.447, 4.044, 22.246], [5.58, 5.343, 19.604], [2.2, 6.704, 23.344], [9.19, 5.454, 21.764], [7.452, 7.852, 23.77], [9.187, 0.203, 21.752], [0.449, 7.849, 23.766], [4.045, 9.467, 20.053], [0.449, 4.041, 22.241], [7.406, 1.663, 19.638], [1.913, 1.365, 17.796], [5.47, 3.851, 18.263], [5.702, 8.173, 21.955], [3.141, 8.36, 16.23], [2.198, 5.453, 21.76], [7.353, 9.566, 20.07], [0.132, 8.418, 18.317], [7.447, 2.599, 23.768], [7.449, 9.29, 22.236], [9.196, 2.927, 21.952], [9.434, 5.596, 19.675], [9.198, 8.174, 21.952], [0.448, 9.289, 22.237], [7.444, 0.157, 23.71], [0.497, 4.244, 20.147], [7.348, 8.305, 17.78], [0.277, 9.549, 20.064], [9.195, 1.453, 23.338], [5.698, 2.927, 21.954], [2.174, 0.302, 19.647], [5.701, 5.456, 21.762], [3.874, 1.437, 19.554], [2.319, 3.862, 18.266], [7.256, 2.842, 17.804], [2.909, 6.363, 17.756], [3.951, 0.154, 23.709], [2.201, 2.924, 21.949], [0.45, 2.597, 23.761], [9.069, 0.503, 19.692], [5.696, 0.204, 21.75], [3.95, 7.848, 23.766], [7.538, 4.657, 19.941], [2.2, 8.174, 21.952], [3.93, 6.776, 19.949], [5.701, 6.703, 23.348], [2.176, 9.194, 18.374], [3.854, 2.529, 17.71], [5.697, 1.45, 23.339], [5.604, 9.471, 17.879], [3.937, 4.28, 20.215], [0.441, 0.156, 23.708], [5.688, 0.329, 19.567], [0.67, 2.577, 14.692], [2.35, 5.482, 19.58], [8.906, 9.724, 18.096], [0.684, 6.781, 19.514], [0.427, 1.545, 19.933], [7.446, 5.407, 23.726], [9.198, 6.704, 23.348], [3.946, 2.596, 23.768], [3.949, 4.04, 22.242], [2.196, 0.201, 21.756], [7.626, 4.484, 16.775], [3.949, 5.406, 23.718], [1.633, 7.215, 13.974], [5.726, 1.46, 17.765], [3.909, 0.827, 16.335], [9.865, 4.592, 17.967], [2.163, 5.888, 13.039], [0.282, 7.166, 16.694], [6.608, 4.9, 12.958], [3.405, 5.304, 14.199], [9.127, 5.526, 16.223], [7.89, 7.197, 16.136], [7.449, 1.698, 16.071], [2.286, 10.164, 16.229], [9.341, 1.843, 17.83], [3.908, 3.474, 15.958], [2.877, 6.217, 11.473], [3.582, 2.73, 13.391], [8.808, 7.234, 18.708], [7.471, 3.688, 12.042], [5.915, 6.963, 18.366], [5.552, 1.075, 13.94], [0.561, 2.921, 18.468], [9.144, 0.473, 16.163], [0.978, 4.602, 12.925], [7.099, 8.162, 14.421], [5.817, 0.359, 15.817]]}, "run_times": ["melt and quench of 2 cells with the learned potential PET-MAD, 64 runs (168 atoms): 2,061 to 4,903 s each on 4 vCPUs (AMD EPYC, Intel Xeon).", "r²SCAN relaxation, 128 runs (168 atoms): 101 to 600 s each on 16 vCPUs (AMD EPYC, Intel Xeon).", "HSE06 single point, 4 runs (168 atoms): 434 to 776 s each on 16 vCPUs (AMD EPYC, Intel Xeon)."]}